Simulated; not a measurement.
{"formula": "KAl3Si3O10(OH)2", "space_group": "Cc", "property": "relaxed structure and formation energy", "method": {"name": "r²SCAN", "program": "dft", "known_error": "On oxides and halides in our tests, it missed measured formation enthalpies by 0.07 eV per atom and volumes by 1% on average. Its competing phases and elements may have used any of our builds. Put on one zero, their energies agreed within 0.13 meV per atom in nine of ten, but about one magnetic run in fifty ended in another state."}, "notes": ["The hull is built from a list of measured and predicted phases of these elements, in the same method. Most of those were relaxed by a learned potential and then loosely by DFT, which in a few left the potential's cell as it was.", "A label such as Al1 counts that element's sites, in the structure's order.", "Our list of phases has no other structure of this formula, so none was compared.", "The relaxed crystal is itself among the listed phases, one from the Materials Project.", "The gap in r²SCAN is typically 20 to 30% too narrow, by our tests."], "values": {"formation_energy_eV_per_atom": -2.83, "energy_above_hull_meV_per_atom": 8, "cohesive_energy_eV_per_atom": 5.9, "band_gap_eV": 5.58, "gap_is_direct": false, "least_direct_gap_eV": 5.63, "density_g_per_cm3": 2.82, "volume_Å3_per_atom": 11.16, "magnetic_order": "none", "dimensions_of_bonding": 3, "is_polar": true, "nearest_neighbours_Å": {"H–O": 0.96, "Si–O": 1.6, "Al–O": 1.73, "K–O": 2.69}, "neighbours": {"K": "11 O at 2.69 to 3.39 Å [1 more O at 3.74 Å]", "Al1": "4 O (1 at 1.73, 1 at 1.74 and 2 at 1.75 Å) [AlO₄ tetrahedron]", "Al2 and Al3": "6 O at 1.83 to 2.02 Å [AlO₆ octahedron, angles 77 to 99°]", "H1": "1 O at 0.96 Å, facing 1 O at 2.17 Å (O–H···O 175°)", "H2": "1 O at 0.97 Å, facing 1 O at 2.58 Å (O–H···O 139°)", "Si1, Si2 and Si3": "4 O at 1.60 to 1.66 Å [SiO₄ tetrahedron, angles 106 to 114°]", "O1": "3 Al (1 at 1.75, 1 at 1.83 and 1 at 1.84 Å)", "O2 and O12": "1 H at 0.96 to 0.97 Å and 2 Al at 1.86 to 1.95 Å (Al–O–Al 100 to 106°)", "O3, O5 and O8": "1 Si at 1.61 to 1.62 Å, 1 Al at 1.73 to 1.75 Å (Si–O–Al 122 to 134°) and 1 K at 2.69 to 2.72 Å", "O4, O9 and O11": "1 Si at 1.60 to 1.66 Å and 2 Al at 1.90 to 2.02 Å", "O6, O7 and O10": "2 Si at 1.62 to 1.63 Å (129 to 142° apart) and 2 K at 3.02 to 3.38 Å"}, "shortest_distances_of_other_pairs_Å": {"Al–Si": 2.95, "Si–Si": 2.95, "Al–Al": 2.97, "K–Si": 3.68, "K–Al": 3.71}, "lowest_mixture_of_other_formulas": [{"formula": "KAlSi3O8", "space_group": "P-1", "share_of_atoms": 0.619, "formation_energy_eV_per_atom": -3.047, "structure_is_from": "the Materials Project"}, {"formula": "AlO(OH)", "space_group": "Pnma", "share_of_atoms": 0.381, "formation_energy_eV_per_atom": -2.498, "structure_is_from": "the Materials Project"}], "energy_above_that_mixture_meV_per_atom": 8}, "measured": ["Measured on KAl2(AlSi3)O10(OH)2 (muscovite 2M1, C2/c): density 2.834 g/cm³ (from X-ray cell).", "Measured on KAl2(OH)2Si3AlO10 (muscovite 2M1, C2/c): density 2.8 g/cm³.", "Measured on KAl2(AlSi3O10)(OH)2 (muscovite 2M, C2/c): density 2.834 g/cm³ (300 K).", "Measured on KAl2AlSi3O10(OH)2 (muscovite, C2/c): formation enthalpy -5981.6 kJ/mol (298 K).", "Measured on KAl3Si3O10(OH)2 (muscovite, C2/c): formation enthalpy -5976.7 kJ/mol, or -2.9497 eV/atom (298 K, from the elements, adjusted for consistency with phase equilibria).", "Measured on KAl2Si3AlO10(OH)2 (muscovite, C2/c): formation enthalpy -5946 kJ/mol (298.15 K)."], "structure": {"cell": {"a": 5.175, "b": 8.994, "c": 20.257, "beta": 96.06}, "sites": [["K", "4a", 0.0009, 0.096, -0.0022], ["Al", "4a", 0.033, 0.4238, 0.1099], ["Al", "4a", 0.2483, 0.4164, 0.7411], ["Al", "4a", 0.2502, 0.0806, 0.7409], ["H", "4a", 0.1026, 0.1335, 0.1653], ["H", "4a", 0.3617, 0.3442, 0.291], ["Si", "4a", 0.0471, 0.2479, 0.608], ["Si", "4a", 0.4446, 0.2585, 0.8774], ["Si", "4a", 0.4582, 0.071, 0.3776], ["O", "4a", 0.0353, 0.4461, 0.1956], ["O", "4a", 0.0395, 0.0613, 0.1948], ["O", "4a", 0.113, 0.4069, 0.5766], ["O", "4a", 0.1229, 0.2489, 0.6898], ["O", "4a", 0.2193, 0.1231, 0.5757], ["O", "4a", 0.2278, 0.1725, 0.4024], ["O", "4a", 0.2293, 0.3563, 0.9114], ["O", "4a", 0.239, 0.281, 0.0913], ["O", "4a", 0.3835, 0.2519, 0.798], ["O", "4a", 0.4387, 0.0934, 0.9102], ["O", "4a", 0.4549, 0.0623, 0.2987], ["O", "4a", 0.4571, 0.4366, 0.2934]], "relaxed_in": "r²SCAN", "before_relaxation": {"source": "a calculated one from the Materials Project", "space_group": "Cc", "cell": {"a": 5.232, "b": 9.108, "c": 20.601, "beta": 96.29}, "sites": [["K", "4a", 0, 0.0967, 0], ["Al", "4a", 0.0322, 0.426, 0.1106], ["Al", "4a", 0.2471, 0.4152, 0.7411], ["Al", "4a", 0.25, 0.0797, 0.7408], ["H", "4a", 0.1012, 0.1343, 0.1672], ["H", "4a", 0.3837, 0.3596, 0.3076], ["Si", "4a", 0.0474, 0.2463, 0.6084], ["Si", "4a", 0.4444, 0.2571, 0.8763], ["Si", "4a", 0.4598, 0.0713, 0.3766], ["O", "4a", 0.0326, 0.4493, 0.1957], ["O", "4a", 0.0354, 0.0597, 0.1948], ["O", "4a", 0.1059, 0.4052, 0.5767], ["O", "4a", 0.1252, 0.2477, 0.6898], ["O", "4a", 0.2216, 0.1245, 0.5759], ["O", "4a", 0.2334, 0.1777, 0.3999], ["O", "4a", 0.2333, 0.3566, 0.9105], ["O", "4a", 0.2402, 0.2857, 0.0918], ["O", "4a", 0.378, 0.2482, 0.7976], ["O", "4a", 0.4376, 0.0922, 0.9095], ["O", "4a", 0.4618, 0.0613, 0.2985], ["O", "4a", 0.4682, 0.4485, 0.295]]}}, "notes_on_the_results": {"notes": ["DFT reaches this structure both by itself and after a learned potential has taken the relaxation's first steps. No distortion of lower symmetry was looked for, except any that an order of spins or orbitals brings, so the crystal may be unstable against one.", "Through its 4 O, Al1 shares corners with 2 Al (Al–O–Al 121 to 124°) and 3 Si. Through their 6 O, Al2 and Al3 each share edges with 3 Al, and corners with 1 Al (Al–O–Al 121 to 124°) and 3 Si. Through its 4 O, Si1 shares corners with 5 Al. Through their 4 O, Si2 and Si3 each share corners with 2 Al and 3 Si (Si–O–Si 129 to 142°). That count leaves out K.", "The formation energy is relative to bcc K, fcc Al, H₂ molecules, diamond Si and O₂ molecules.", "No moments survive from a start with parallel spins.", "The band gap is indirect, from the zone-boundary point k = (0, 1, 0) to Γ. The least direct gap lies at Γ. Here k is in the reciprocal axes of the conventional cell."]}, "run_times": {"relaxation_and_ground_state": ["The learned potential PET-MAD, first guess at the structure, which DFT may not use (42 atoms): 44 s on 4 vCPUs (AMD EPYC).", "r²SCAN single point, 3 runs (42 atoms): from 52 s (24 k-points, spin-polarised) to 65 s (98 k-points) on 4 vCPUs (Intel Xeon 6975P-C), summing to 2.9 min.", "r²SCAN relaxation, 2 runs (42 atoms): 16 s (16 k-points, 6 steps) and 46 s (24 k-points, 7 steps) on 4 vCPUs.", "r²SCAN single point with band energies (42 atoms, 24 k-points, bands at 56 k-points): 3 s on one H100 GPU.", "r²SCAN single point with band energies (42 atoms, 24 k-points, bands at 10 k-points): 38 s on 4 vCPUs (Intel Xeon).", "Together these used 21 vCPU-minutes and 3 s of an H100."]}}